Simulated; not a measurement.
{"formula": "La2Ga2Si", "space_group": "Cmcm", "property": "phonon-limited electrical resistivity", "method": {"name": "An attempt at harmonic phonons and their coupling to each spin's electrons by linear response in PBEsol, without spin–orbit coupling", "program": "dft", "known_error": "It leaves out magnons and disorder of the spins, and in our tests it gave 0.24 to 0.79 times the measured resistivities of seven magnets that are ordered at 300 K, and Fe's current a polarisation of 21%, against 77% measured in a film (arXiv:2412.20531)."}, "notes": ["It's in PBEsol since we don't run r²SCAN's linear response on magnets.", "The remaining notes are on the crystal's structure and ground state.", "r²SCAN can give a metal moments that are too large, or that the real one lacks, and can choose the wrong order."], "caution": "Some of these results are doubtful; see the notes after them.", "structure": {"cell": {"a": 4.163, "b": 26.423, "c": 4.482}, "sites": [["La", "4c", 0, 0.0732, 0.25], ["La", "4c", 0, 0.7043, 0.25], ["Ga", "4c", 0, 0.3828, 0.25], ["Ga", "4c", 0, 0.4773, 0.25], ["Si", "4c", 0, 0.8295, 0.25]], "relaxed_in": "r²SCAN", "starting_structure": "a calculated one from the Open Quantum Materials Database"}, "values": {"resistivity_300K_microohm_cm": null}, "ground_state": {"method": "r²SCAN", "program": "dft", "energy_above_hull_meV_per_atom": 9, "magnetic_order": "ferromagnetic", "kind_of_order_is_decided_in_this_method": false}, "notes_on_the_results": {"notes": ["No value is given. PBEsol loses or turns 43% of its moments, so the response would be of another state than the ground state's. Either state may be the real one.", "Its moments change by 100% with the smearing and k-points of the linear response, so they are too fragile for it.", "The run wasn't on the structure given, but on the one to which it relaxes again in PBEsol.", "The remaining notes are on the crystal's structure and ground state.", "The magnetic order is undecided, since the lowest states are too close to rank with confidence."]}, "run_times": {"this_property": ["PBEsol single point (10 atoms, 60 k-points, spin-polarised): 14 s on 4 vCPUs (Intel Xeon).", "PBEsol single point (10 atoms, 495 k-points, spin-polarised): 12 s on 16 vCPUs (Intel Xeon).", "PBEsol relaxation (10 atoms, 243 k-points, spin-polarised, 6 steps): 27 s on 16 vCPUs (Intel Xeon).", "PBEsol DFPT electron–phonon coupling with its ground state and Boltzmann resistivity, stopped early after an imaginary phonon (10 atoms, 243 k-points, 9-point q-mesh, spin-polarised): 17 min on 60 vCPUs (Intel Xeon).", "Together these used 17 vCPU-hours."]}}